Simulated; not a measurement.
{"formula": "HgGa2Po4", "space_group": "I-4", "property": "orbital make-up of the electronic states", "method": {"name": "r²SCAN+rVV10, with Löwdin's projections of the states", "program": "our DFT code", "known_error": "In our tests on 61 crystals, our DFT code and VASP agreed within 0.05 eV on a centre and 1 point on a share nine times in ten, but another choice of orbitals often changes a share by 10 to 60% of itself, and typically moves a centre by 0.1 eV, or by 0.3 for an early metal's d and 0.7 for a metal's p."}, "notes": ["Our DFT code projects the states on free atoms' orbitals, made orthogonal by Löwdin's method, and our own script averages over energy, so counts and shares are approximate.", "A shell's centre is the mean energy of the middle 80% of its filled states, over all its element's atoms, and its marks are the means around their 10% and 90% points. Its count includes its share of the bonds, so a formally empty shell has one too.", "Energies are from the valence-band top, and states are counted down to −17 eV. A shell may have gaps between its marks, so its centre is a mean and needn't be a level. Weight in a distant band can pull a mark far out, and the centre too.", "The shares of the highest filled and the lowest empty state are means over any states that are degenerate with them. Those within 0.3 eV can differ, since a flatter band nearby can outweigh that state.", "The rest of the states lies in shells that aren't named, such as most elements' outer s, or in no orbital, as between the atoms. Most metals' empty p shells aren't projected on, so their neighbours' counts and shares take in part of that weight.", "These states are calculated without spin–orbit coupling, which would split Hg 5d and Po 6p, and could mix or swap the make-up of the band edges.", "The remaining notes are on the crystal's structure and ground state.", "Nearly all the compounds of Po from which the hull is built are copies of like elements' compounds, so a missing competing phase is likelier than usual.", "Without spin–orbit coupling, the gap in r²SCAN+rVV10 of a compound of Pb, Bi or Po can be far wider than the real one, as it is in PbTe and Bi₂Te₃.", "With spin–orbit coupling a gap in r²SCAN+rVV10 is usually too narrow, so it needn't be nearer the real one than the gap without."], "caution": "Some of these results are doubtful; see the notes after them.", "values": {"filled_shells": {"Hg 5d": {"electrons_per_atom": 10.0, "centre_eV": -7.06, "lower_mark_eV": -7.2, "upper_mark_eV": -6.6}, "Ga 4s": {"electrons_per_atom": 1.2, "centre_eV": -6.51, "lower_mark_eV": -11.3, "upper_mark_eV": -4.4}, "Ga 4p": {"electrons_per_atom": 1.9, "centre_eV": -4.24, "lower_mark_eV": -13.1, "upper_mark_eV": -1.3}, "Po 6p": {"electrons_per_atom": 4.3, "centre_eV": -2.44, "lower_mark_eV": -5.8, "upper_mark_eV": -0.7}}, "shares_within_0.3_eV_of_the_valence_band_top_percent": {"Po 6p": 88, "Ga 4p": 5, "Hg 5d": 2, "the rest": 5}, "shares_within_0.3_eV_of_the_conduction_band_bottom_percent": {"Po 6p": 46, "Ga 4s": 21, "Ga 4p": 2, "the rest": 32}, "shares_of_the_highest_filled_state_percent": {"Po 6p": 91, "Ga 4p": 3, "Hg 5d": 2, "the rest": 4}, "shares_of_the_lowest_empty_state_percent": {"Po 6p": 41, "Ga 4s": 24, "the rest": 35}}, "structure": {"cell": {"a": 6.308, "c": 12.156}, "sites": [["Hg", "2a", 0, 0, 0], ["Ga", "2b", 0, 0, 0.5], ["Ga", "2c", 0, 0.5, 0.25], ["Po", "8g", 0.2177, 0.2559, 0.6412]], "relaxed_in": "r²SCAN+rVV10", "starting_structure": "a guess, made by putting other elements into another crystal's structure, with its cell estimated from like compounds, by learned potentials and a fit to DFT's volumes"}, "ground_state": {"method": "r²SCAN+rVV10", "program": "our DFT code", "energy_above_hull_meV_per_atom": 0, "magnetic_order": "none"}, "notes_on_the_results": {"notes": ["At the conduction-band bottom the band is so light that few k-points lie near it, so the shares within 0.3 eV of it may be off by 10 points."]}, "run_times": {"this_property": ["Our DFT code, r²SCAN+rVV10 single point with density of states (7 atoms, 6×6×6 k-mesh, 10×10×10 k-mesh for the density of states): 41 s on 16 vCPUs (Intel Xeon)."]}}